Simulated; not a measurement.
{"formula": "Cs3Co2Cl8", "space_group": "R-3m", "property": "electric field gradients and quadrupole couplings", "method": {"name": "r²SCAN+U+rVV10 (U = 2.3 eV on Co)", "program": "dft", "known_error": "In our tests on 74 crystals, none a known magnet or with a U, 83 quadrupole couplings lay typically 10% from the measured ones, but small ones can be far off, and in four salts with nearly degenerate d orbitals Fe's Mössbauer splittings were mostly 1.6 to 3 times too large."}, "notes": ["The gradients are for atoms at rest. Vzz is the tensor's principal value of largest size. A coupling is the size of eQVzz/h, for the isotope's tabulated quadrupole moment Q (Stone, IAEA, INDC(NDS)-0833, 2021). A site's number counts its element's sites in the structure's order.", "The gradients are those of the magnetic state, whose order, uneven filling of the orbitals or slight distortion can give a site a gradient or an asymmetry that the structure's symmetry forbids. Where it makes a site's atoms differ, the largest is given. An NQR line leaves out the hyperfine field of that order, which would split it.", "The remaining notes are on the crystal's structure and ground state.", "r²SCAN+U+rVV10 can choose the wrong magnetic order, or give one to a crystal that really has none."], "caution": "Some of these results are doubtful; see the notes after them.", "structure": {"cell": {"a": 7.139, "c": 27.838}, "sites": [["Cs", "3a", 0, 0, 0], ["Cs", "6c", 0, 0, 0.2079], ["Co", "6c", 0, 0, 0.4093], ["Cl", "6c", 0, 0, 0.3297], ["Cl", "18h", 0.1681, 0.8319, 0.5626]], "relaxed_in": "r²SCAN+U+rVV10 (U = 2.3 eV on Co)", "starting_structure": "a calculated one from the Alexandria database"}, "values": {"sites": {"Cs1": {"Vzz_1e21_V_per_m2": -7.01, "asymmetry": 0.12, "isotope": "133Cs", "quadrupole_coupling_size_MHz": 0.581, "highest_NQR_line_MHz": 0.124}, "Cs2": {"Vzz_1e21_V_per_m2": 0.8, "asymmetry": 0.08, "isotope": "133Cs", "quadrupole_coupling_size_MHz": 0.067, "highest_NQR_line_MHz": 0.014}, "Co": {"Vzz_1e21_V_per_m2": 7.92, "asymmetry": 0.09, "isotope": "59Co", "quadrupole_coupling_size_MHz": 80.5, "highest_NQR_line_MHz": 17.2}, "Cl1": {"Vzz_1e21_V_per_m2": 8.58, "asymmetry": 0.49, "Vzz_axis": "along c (towards a neighbouring Co)", "isotope": "35Cl", "quadrupole_coupling_size_MHz": 17.0, "highest_NQR_line_MHz": 8.81}, "Cl2": {"Vzz_1e21_V_per_m2": 8.15, "asymmetry": 0.53, "Vzz_axis": "towards a neighbouring Co", "isotope": "35Cl", "quadrupole_coupling_size_MHz": 16.1, "highest_NQR_line_MHz": 8.42}}}, "ground_state": {"method": "r²SCAN+U+rVV10", "program": "dft", "energy_above_hull_meV_per_atom": 46, "magnetic_order": "antiferromagnetic", "kind_of_order_is_decided_in_this_method": false}, "notes_on_the_results": {"notes": ["By Löwdin's projections, Cl1's p orbital along the axis of Vzz holds 1.75 electrons, and the two across it 1.89 each on average; Cl2's p orbital along the axis of Vzz holds 1.75 electrons, and the two across it 1.86 each on average. These counts move charge from anions to cations, so they compare only between sites with like neighbours, and to about 0.03 electron. In our tests an imbalance of under 0.2 electron followed the gradient poorly.", "At Cs1, Cs2 and Co, a coarser mesh of k-points may change the gradient by up to a quarter, or by 0.04 × 10²¹ V/m² where it is small.", "The remaining notes are on the crystal's structure and ground state.", "The magnetic order is undecided, since the lowest states are too close to rank with confidence.", "In its magnetic order, a distortion strains the crystal by up to 0.6% and shifts atoms by up to 0.02 Å, which is averaged out in the structure that is given.", "The electrons with a U may settle in several states, and this is the lowest that a search found in this cell.", "The crystal comes out as a metal with its U, which suits insulators: a U favours moments, and an order of charges or orbitals that would open a gap can be missed."]}, "run_times": {"this_property": ["r²SCAN+U+rVV10 single point with electric field gradients, 2 runs (26 atoms, spin-polarised): 2.1 min (144 k-points) and 2.2 min (72 k-points) on 16 vCPUs (Intel Xeon).", "r²SCAN+U+rVV10 single point (26 atoms, 120 k-points, spin-polarised): 73 s on 16 vCPUs (AMD EPYC).", "Together these used 88 vCPU-minutes."]}}